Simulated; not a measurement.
{"formula": "RaFeF6", "space_group": "C2/m", "property": "magnetic ground state among collinear orders", "method": {"name": "r²SCAN+U (U = 2.5 eV on Fe)", "program": "dft", "known_error": "On oxides and halides with a U in our tests, it told rightly whether a magnet has a net moment or is an antiferromagnet in 158 of 184, missed measured ordered moments by 0.3 μB on average, and gave an order to 10 of 11 that really have none."}, "notes": ["The moments are spins alone, and a site's is that within a sphere whose radius is about 0.4 of its atom's shortest bond.", "A label such as F2 counts that element's sites, in the structure's order.", "The values with spin–orbit coupling rest on a further run, with no atom moved and the spins started along c. All the others leave it out.", "Nearly all the compounds of Ra from which the hull is built are copies of like elements' compounds, so a missing competing phase is likelier than usual.", "In our tests on five chlorides and bromides, the gap in r²SCAN with a U was up to 1.5 eV too narrow. We have tested no fluoride, whose gap may be several eV too narrow.", "With a U, an order of the d orbitals can distort a crystal far more than it really does."], "caution": "Some of these results are doubtful; see the notes after them.", "values": {"magnetic_order": "ferromagnetic", "kind_of_order_is_decided_in_this_method": false, "net_moment_μB_per_formula_unit": 4.0, "magnetisation_T": 0.39, "site_moments_μB": {"Fe": 3.27, "F2": 0.09}, "with_spin_orbit": {"sizes_of_spin_moments_μB": {"Fe": 3.27}, "net_spin_moment_μB_per_formula_unit": 4.0}, "without_it_on_the_same_k_points": {"sizes_of_spin_moments_μB": {"Fe": 3.27}, "net_spin_moment_μB_per_formula_unit": 4.0}, "list_of_orders_from_another_structure_or_filling": [{"order": "parallel spins", "energy_meV_per_magnetic_atom": 0}, {"order": "spins opposed in all of the Fe–Fe pairs at 4.86 Å and all at 5.20 Å", "energy_meV_per_magnetic_atom": 0.4}, {"order": "spins opposed in half of the Fe–Fe pairs at 4.86 Å and none at 5.20 Å", "energy_meV_per_magnetic_atom": 0.7}, {"order": "spins opposed in all of the Fe–Fe pairs at 4.86 Å and none at 5.20 Å", "energy_meV_per_magnetic_atom": 0.9}]}, "structure": {"cell": {"a": 6.338, "b": 7.364, "c": 5.201, "beta": 102.37}, "sites": [["Ra", "2a", 0, 0, 0], ["Fe", "2d", 0, 0.5, 0.5], ["F", "4i", 0.2387, 0, 0.5665], ["F", "8j", 0.096, 0.3243, 0.7619]], "relaxed_in": "r²SCAN+U (U = 2.5 eV on Fe)", "starting_structure": "a guess, made by putting other elements into another crystal's structure, with its cell estimated from like compounds, by learned potentials and a fit to DFT's volumes"}, "ground_state": {"method": "r²SCAN+U", "program": "dft", "energy_above_hull_meV_per_atom": 0}, "notes_on_the_results": {"notes": ["By their coarse meshes of k-points, the list's energies can be several meV off.", "The runs in the list of orders had another structure, spin state or filling of the orbitals than the ground state, so their energies don't measure the coupling of its spins.", "The crystal's relaxation began in space group R-3m with 8 atoms in the primitive cell, and didn't keep that symmetry.", "The magnetic order is undecided, since the lowest states are too close to rank with confidence. One of them has opposed spins and no net moment, and the values are for another.", "This is the lowest state found from 14 collinear starts. The list's distances and energies, per Fe, are from rougher runs with fewer k-points, on one structure close to the final one. With the two compared states relaxed and with the full k-points, the best other state lies 0.4 meV per Fe higher. In the rougher runs, an opposed order at +0.7 meV per Fe has a gap in r²SCAN+U that is 0.28 eV wider than parallel spins'. The list leaves out further states, from +1.1 up.", "The starting structure's symmetry leaves electrons in a partly filled degenerate level, so strains that split it were tried too, and led to this state.", "Parallel spins gain 127 meV per Fe on leaving the crystal's symmetry, under which the electrons share a degenerate level's orbitals equally. That comes from filling some of those orbitals rather than others, together with the distortion, and mostly from the filling if the atoms hardly move.", "The electrons with a U may settle in several states, and this is the lowest that a search found in this cell. The orbitals with a U have less symmetry than the starting structure, and the atoms were free to follow."]}}